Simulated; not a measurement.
{"material": "amorphous Ga₀.₅Si₀.₅O₁.₅N₀.₁₇ on Si", "family": "amorphous insulators on silicon, germanium and other cubic channels", "design": {"channel": "Si", "host": "Si", "guest": "Ga", "share": 0.5, "nitrogen": 0.1}, "what": "band alignment of amorphous Ga₀.₅Si₀.₅O₁.₅N₀.₁₇ and Si(001), as the mean of 10 stacks", "method": "A stack is periodic, with two abrupt interfaces on Si(001), and has no native oxide, interlayer, hydrogen or fixed charge. The insulator has just enough extra anions to take the electrons of the faces' cut bonds. The insulator was melted and quenched between the faces by the learned potential PET-MAD, with every mass set to 25 u, under restraints that keep the channel whole, its back bonds free of anions, the anions apart and the film unpolarised. Then r²SCAN relaxed it for up to about eight steps at one k-point, with the channel's inner planes held, and lined up the two sides by the potentials at their atoms. The insulator's edges are medians over 6 cells of the glass alone, which PET-MAD quenched and r²SCAN relaxed. They are from PBE0 with 1/ε∞ of exact exchange, in one snapshot of PET-MAD's zero-point and 300 K vibrations. The channel's edges are HSE06's at r²SCAN's lattice, with the valence edge raised as spin–orbit coupling raises r²SCAN's. The code is our DFT code, but for the channel's lattice and spin–orbit shift and the glass's ε∞, which are VASP's. The optical permittivity is from r²SCAN in VASP.", "check_against_measurements": {"summary": "This method failed its check, against internal photoemission from one group on 12 channels and photoemission from seven groups on silicon. Between channels, a change in the insulator's conduction edge over the channel's valence edge was 0.68 eV off (root mean square), where 0.5 was allowed and predicting no change gives 0.70. A change of insulator was 0.69 eV off for electrons, against 0.64, and 0.87 for holes, against 0.92. Without silica, both were about twice as far off as predicting no change. Against internal photoemission, the conduction edges of insulators other than silica lay 0.5 eV too low on silicon, on average, and 0.5 eV too high on germanium. Barriers for holes were 0.7 eV too high on average, and Al₂O₃'s and HfO₂'s on silicon 0.9 to 2.3 eV too high. Nine of the alloy channels weren't compared, SiGe among them. The channel's gap, which the barrier for electrons subtracts, is unchecked, as are the density, the permittivity and the bonds.", "properties": {}}, "caveats": ["The potential feels no long-range field, and it sets where the ions near the interface end up, and so the interface's dipole. Melting eight pairs again in r²SCAN moved their mean barriers by up to 0.7 eV, and the standard errors leave that out.", "A stack has a gap if r²SCAN gives it over 0.3 eV at its one k-point. The others are averaged in, and the mean is unsound if they are the majority.", "By our own rule, a cell is partly crystallised if its cations' strongest Bragg peak is over half a perfect crystal's. Glassy ones have 0.15 to 0.4 of it, and some lie between.", "The hybrid's gaps of these glasses can miss those of real films by about 2 eV either way. Silica's is 9.9 eV against a measured 8.9 (Afanas'ev and Stesmans, 2000)."], "against_photoemission": "This very pair wasn't compared. In the check's Si₀.₆Hf₀.₄O₂ on Si, the insulator's conduction edge over the channel's valence edge is 0.28 eV above one group's measured value, and the barrier for holes is 1.22 eV above one group's measured value. In the check's SiO₂ on Si, the insulator's conduction edge over the channel's valence edge is 0.11 eV below the median of 3 series of measurements (whose values span 0.2 eV), and the barrier for holes is 1.13 eV above the median of 5 series of measurements (whose values span 0.5 eV). Nitrogen moves the valence edge, and this design may miss by another amount.", "percent_of_stacks_with_a_gap": 60.0, "channel_gap_ev": 1.117, "values": {"electron_barrier_ev": 0.881, "hole_barrier_ev": 4.36, "insulator_gap_ev": 6.358, "density_g_cm3": 3.264, "optical_permittivity": 2.624}, "standard_errors_of_sampling": {"electron_barrier_ev": 0.235, "hole_barrier_ev": 0.235, "insulator_gap_ev": 0.076, "density_g_cm3": 0.02, "optical_permittivity": 0.015}, "standard_deviation_between_stacks_ev": 0.715, "with_the_glass_edges_from": {"r2scan": {"electron_barrier_ev": -0.182, "hole_barrier_ev": 2.489}, "hse06": {"electron_barrier_ev": 0.166, "hole_barrier_ev": 3.266}, "dielectric_dependent_pbe0_at_rest": {"electron_barrier_ev": 0.986, "hole_barrier_ev": 4.502}}, "partly_crystallised_but_counted_with_the_rest": {"stacks": "0 of 10", "cells_of_the_glass": "0 of 6"}, "definitions": "The barrier for holes is the channel's valence edge less the insulator's, and that for electrons is the insulator's conduction edge less the channel's. By our own rule, the glass's valence edge passes over one filled level for every 20 anions, which in oxides usually puts it 0.2 to 0.7 eV under the highest, and with nitrogen can put it further. Its conduction edge passes over up to as many empty levels that are spread over fewer than ten atoms.", "run_times": ["r²SCAN and HSE06 on the channel's crystal in our DFT code (8 atoms): 26 s on 16 vCPUs (Intel Xeon).", "melt, quench and vibrations of the glass with PET-MAD, 6 runs (123 atoms): 1,172 to 3,433 s each on 4 vCPUs (AMD EPYC, Intel Xeon).", "r²SCAN relaxation of the glass in our DFT code, 6 runs (123 atoms): 211 to 495 s each on 16 vCPUs (AMD EPYC, Intel Xeon).", "levels of the glass in our DFT code, once with HSE06 and twice with dielectric-dependent PBE0, 6 runs (123 atoms): 395 to 811 s each on 16 vCPUs (AMD EPYC, Intel Xeon).", "melt and quench of the insulator on the channel with PET-MAD, 10 runs (237 atoms): 650 to 1,381 s each on 16 vCPUs (AMD EPYC, Intel Xeon).", "r²SCAN relaxation of the stack in our DFT code, 10 runs (237 atoms): 126 to 229 s each on 16 vCPUs (AMD EPYC, Intel Xeon)."]}